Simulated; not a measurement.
{"formula": "TiNbPd2", "space_group": "P4/mmm", "property": "plasma frequency and Fermi velocity", "method": {"name": "r²SCAN", "program": "The DFT code and BoltzTraP2 26.3.1", "known_error": "In our tests on 28 metals, its plasma frequencies missed the measured ones by 13% in the median and were mostly too high, most of all in the magnets Fe and FeSn, at 1.7 and 2.6 times the measured."}, "notes": ["BoltzTraP2 interpolated the bands from 1056 irreducible k-points. The sums over the Fermi surface are at 300 K, without spin–orbit coupling. The plasma frequency is Drude's, unscreened. All electrons are taken to have one mean free path λ, which isn't calculated. Correlations that make electrons heavier are left out.", "These are the figures of the magnetic order that is given, and can change much with that order.", "The remaining notes are on the crystal's structure and ground state.", "r²SCAN can give a metal moments that are too large, or that the real one lacks, and can choose the wrong order."], "caution": "The crystal's structure or ground state is in some doubt; see the notes after the results.", "structure": {"cell": {"a": 2.813, "c": 7.962}, "sites": [["Ti", "1a", 0, 0, 0], ["Nb", "1b", 0, 0, 0.5], ["Pd", "2h", 0.5, 0.5, 0.2414]], "relaxed_in": "r²SCAN", "starting_structure": "a calculated one from the Alexandria database"}, "values": {"plasma_frequency_eV": 5.17, "rms_fermi_velocity_1e5_m_per_s": 4.4, "resistivity_times_mean_free_path_1e-16_ohm_m2": 8.74, "lowest_plasma_frequency_eV": 4.19, "highest_plasma_frequency_eV": 5.6, "resistivity_times_mean_free_path_along_best_axis_1e-16_ohm_m2": 7.51, "resistivity_times_mean_free_path_along_worst_axis_1e-16_ohm_m2": 13.0}, "ground_state": {"method": "r²SCAN", "program": "dft", "energy_above_hull_meV_per_atom": 69, "magnetic_order": "antiferromagnetic", "kind_of_order_is_decided_in_this_method": false}, "notes_on_the_results": {"notes": ["The plasma frequency is 5.60 eV in the ab plane and 4.19 along c, with a root mean square of 5.17. On their own k-mesh, these sums have 0.83 states per eV and atom at the Fermi level.", "The resistivity times λ is 7.51 × 10⁻¹⁶ Ω m² in the ab plane and 13.0 along c, with a harmonic mean of 8.74.", "The remaining notes are on the crystal's structure and ground state.", "The magnetic order is undecided, since the lowest states are too close to rank with confidence."]}, "run_times": {"this_property": ["r²SCAN single point with band energies, 8 runs (8 atoms, 1,728 k-points, spin-polarised): from 27 s (bands at 387 k-points) to 40 s (bands at 528 k-points) on 16 vCPUs (AMD EPYC), summing to 4.4 min.", "BoltzTraP2, band interpolation and Boltzmann transport, 4 runs (8 atoms, 18 bands): from 10 s (70 irreducible k-points) to 22 s (1,056 irreducible k-points) on 4 vCPUs (AMD EPYC), summing to 57 s.", "Together these used 75 vCPU-minutes."]}}